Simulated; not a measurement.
{"subject": "A step of wet etching: the Si–O bond of Si(OH)₃–OAs(OH)₂, attacked in water by H₃PO₄ with H₃O⁺, with 3 further water molecules", "context": "The cluster is a free molecule that stands for one site of arsenic-doped oxide, with no lattice to hold it. The etchant is met in hot phosphoric acid. Clusters and etchants are crossed systematically, so this needn't be a workable etch, and one step's rate isn't a film's etch rate.", "cluster_smiles": "O[As](O)[O:2][Si:1](O)(O)O", "etchant_smiles": "[OH:3]P(O)(O)=O.[OH3+]", "numbered_atoms": "1 is the centre, 2 leaves it, and 3 or an atom like it attacks. Protons on N, O, S and halogens are free to move, so the names are of the starting forms.", "total_charge": 1, "method": {"search": "A learned potential (OrbMol-v2), with a correction for the solvent that we fitted to DFT, searched at random for the complexes, intermediates and saddles, with protons passing directly or by way of the other molecules. It kept only paths on which the named etchant breaks the named bond, though a water may bind the centre too, and which leave the cluster's other bonds whole. So an attack by another of the molecules, on another bond or on a capping group may be faster. Most of that search ran on a quicker network that we taught to copy the potential, which then refined the lowest. All structures are closed shells, so no path by way of radicals, or of the solid's own electrons and holes, was searched.", "structures_and_vibrations": "B3LYP-D4 in PySCF, in a C-PCM continuum of water with SMD's radii (but at least 2 Å for metals), then converged the lowest candidates, followed each saddle downhill to both its ends by relaxations in short steps, and gave the vibrations, by differences of its forces. Its basis is def2-SVP on H to F, and def2-TZVP on heavier atoms without the main groups' f functions, with diffuse functions on N, chalcogens and halogens. Every structure, vibration and energy here is from DFT or beyond. ", "energies": "Final energies are single points by PySCF, in the def2-TZVPD basis with density fitting, in SMD's continuum of water at 25 °C, with SMD18's radii for Br and I and at least 2 Å for each metal. Elements past Kr have def2's scalar-relativistic core potentials, and there is no other relativity, no spin–orbit coupling and no counterpoise correction. The second continuum is C-PCM, with 1.2 times the van der Waals radii (1.32 Å for H, and at least 2.4 Å for metals) and no surface tensions. The values in a vacuum are on the same structures. There most ions with two or more negative charges don't bind their last electrons, which only the basis holds in. CCSD(T) is a composite estimate of its basis limit in a vacuum, with ωB97M-V's solvation energy added: Hartree–Fock in quadruple zeta, MP2's correlation extrapolated from triple and quadruple zeta (both by PySCF), and Psi4's DLPNO-CCSD(T) less its local MP2 in triple zeta, with its normal cut-offs, but for a tight one on pairs and looser ones on triples. The bases are jun-cc-pV(n+d)Z for H, B to F and Al to Cl, cc-pwCVnZ for the d block, and aug-cc-pwCVnZ less its highest diffuse shell for the heavier p block, with core potentials from Cu on. The d block's outer cores and the heavier p block's d shells are correlated, and other cores are frozen. On 14 small reactions of ours, the local approximation was 0.014 eV (0.6% of their mean size) from canonical CCSD(T) on average, and at most 0.04 eV (3%), and bound every complex a little too weakly.", "charges_and_bond_orders": "Charges, Wiberg's bond orders (both in intrinsic atomic orbitals) and frontier levels are ωB97M-V's in SMD. Atoms are numbered by their lines in that point's own structure, and angles are in degrees.", "free_energies": "A free energy adds to each method's energy the zero-point and thermal terms of a rigid rotor and harmonic oscillator, with Grimme's free-rotor entropy for soft modes, at 1 mol/L. Each state is the lowest arrangement that was found for it, with no symmetry number or entropy of conformers, so values are for one bond. Changes of conformer and of hydrogen bonds, the moves of protons away from an intermediate's centre or within the reactants' and products' complexes, and a metal's uptake of water are all taken to be fast.", "barriers_and_rates": "The barrier is the largest rise in free energy along the path, from the separate reactants, their complex, or any intermediate that is reached before that rise's top. B3LYP-D4, with estimated thermal terms, judges which minima off the path are so reached. But where such a minimum seemed deep enough to raise the barrier, and its way in lay within about 30 kJ/mol of that top, ωB97M-V at 25 °C settles it for all methods. Every method's barrier is along the path that is lowest by ωB97M-V, which needn't be its own lowest. Rates are Eyring's, with no tunnelling or recrossing. The continuum is that of pure water at 25 °C at every temperature, which is a rough stand-in for a hot or concentrated bath, and its own entropy is counted in the energy. Bringing molecules together costs a gas's entropy here, so a barrier from the separate reactants probably grows too fast with temperature, by roughly 15 kJ/mol in 100 K, and these rates give no reliable activation energy."}, "known_errors": "These calculations missed their check against measurements, in every method. On 31 measured rates of molecules in water, ωB97M-V's barriers are 13 kJ/mol (17%) off on average, which is over a hundredfold in rate. It orders 49 of 53 clearly different pairs of molecules' rates rightly, but its differences are about as far off as the measured ones are large. Against 19 etch rates of Si, Ge and their compounds, each taken as one site's barrier, it's 27 kJ/mol (30%) off, and orders only 16 of 21 clear pairs rightly, so it doesn't predict selectivities. Its 22 activation energies are 30 kJ/mol (51%) too low on average. No molecule tested an oxidation, fluoride's attack on Si, or any bond of Si or Ge but Si–O, and nothing tested HfO₂, ZrO₂, a low-k film or any III–V compound but AlN. For Si–O bonds, ωB97M-V's barriers are 13 kJ/mol (19%) too high on average for four methylsiloxanes with H₃O⁺ and OH⁻, but 30 (30%) too low against six etch rates of silica. In our own tests, three new searches in place of the one, with an earlier and less thorough way of following them up, moved 102 barriers by 4 kJ/mol (6%) on average, 13 of them by over 10, and by at most 26. Converging and vibrating the structures again in a triple-zeta basis on every atom moved 21 smaller cases' barriers by 1.2 kJ/mol (1.4%) on average, and by at most 4. The forces leave out the grid's response. Adding it, on a finer grid, moved 34 structures' free energies by 0.3 kJ/mol on average (0.4% of a typical barrier), and by at most 3.", "separate_reactants": {"about": "The zero of every level is the cluster alone at 1 mol/L, and the etchant together with its waters at 1 mol/L, each in the continuum. That leaves out the coming together of H₃PO₄ and H₃O⁺ from a dilute bath, whose free energy is +10 kJ/mol by ωB97M-V at 1 mol/L, from three waters round each. The etchant's waters are arranged as in a further search, for forms with fewer hydrogen bonds, whose softer vibrations lower the free energy. ", "cluster": {"centre": "Si5", "centre's_charge": 1.93, "centre's_neighbours": [{"atoms": "Si5–O4", "group": "O(As), which leaves", "length_ang": 1.64, "bond_order": 0.74, "charge": -0.97, "hydrogen_bonds_accepted": 0}, {"atoms": "Si5–O6", "group": "OH", "length_ang": 1.634, "bond_order": 0.75, "charge": -0.92, "hydrogen_bonds_accepted": 0, "angle_from_the_leaving_atom": 111}, {"atoms": "Si5–O7", "group": "OH", "length_ang": 1.636, "bond_order": 0.74, "charge": -0.92, "hydrogen_bonds_accepted": 0, "angle_from_the_leaving_atom": 112}, {"atoms": "Si5–O8", "group": "OH", "length_ang": 1.639, "bond_order": 0.75, "charge": -0.94, "hydrogen_bonds_accepted": 0, "angle_from_the_leaving_atom": 108}], "highest_filled_eV": -10.252, "lowest_empty_eV": 0.739}, "etchant_with_its_waters": {"molecules": "H₄PO₄⁺ + 4 H₂O", "highest_filled_eV": -12.009, "imaginary_modes_counted_as_real_per_cm": ["22i"]}}, "mechanism": "associative: the centre takes a new group, and the bond breaks afterwards", "lowest_path_found": [{"point": "the reactants' complex", "molecules": "AsSiH₅O₆ + H₃PO₄ + H₃O⁺ + 3 H₂O", "free_energy_at_25_C_kJ_per_mol": {"ωB97M-V": 18.8, "PBE0-D3(BJ)": 6.3, "r²SCAN-D4": 9.4, "LC-ωPBE-D3(BJ)": 17.8, "ωB97M-V in C-PCM": 28.7}, "energy_without_thermal_terms_by_ωB97M-V_kJ_per_mol": -73.7, "centre": "Si5", "centre's_charge": 1.93, "centre's_neighbours": [{"atoms": "Si5–O4", "group": "O(As), which leaves", "length_ang": 1.622, "bond_order": 0.76, "charge": -0.96, "hydrogen_bonds_accepted": 0}, {"atoms": "Si5–O6", "group": "OH", "length_ang": 1.635, "bond_order": 0.76, "charge": -0.91, "hydrogen_bonds_accepted": 0, "angle_from_the_leaving_atom": 113}, {"atoms": "Si5–O7", "group": "OH", "length_ang": 1.631, "bond_order": 0.74, "charge": -0.91, "hydrogen_bonds_accepted": 1, "angle_from_the_leaving_atom": 113}, {"atoms": "Si5–O8", "group": "OH", "length_ang": 1.644, "bond_order": 0.72, "charge": -0.88, "hydrogen_bonds_accepted": 1, "angle_from_the_leaving_atom": 103}], "imaginary_modes_counted_as_real_per_cm": ["106i"]}, {"point": "saddle 1", "what": "Between the two ends of its descents, Si5–O13 forms and H32 moves from O15 to O6.", "unstable_mode_per_cm": "453i", "that_mode_mostly_changes": ["O6–H32", "O15–H32"], "free_energy_at_25_C_kJ_per_mol": {"ωB97M-V": 51.6, "PBE0-D3(BJ)": 48.8, "r²SCAN-D4": 43.7, "LC-ωPBE-D3(BJ)": 52.7, "ωB97M-V in C-PCM": 55.9}, "energy_without_thermal_terms_by_ωB97M-V_kJ_per_mol": -41.2, "centre": "Si5", "centre's_charge": 1.86, "centre's_neighbours": [{"atoms": "Si5–O4", "group": "O(As), which leaves", "length_ang": 1.651, "bond_order": 0.68, "charge": -0.96, "hydrogen_bonds_accepted": 0}, {"atoms": "Si5–O6", "group": "OH", "length_ang": 1.783, "bond_order": 0.51, "charge": -0.8, "hydrogen_bonds_accepted": 1, "angle_from_the_leaving_atom": 92}, {"atoms": "Si5–O7", "group": "OH", "length_ang": 1.653, "bond_order": 0.74, "charge": -0.91, "hydrogen_bonds_accepted": 0, "angle_from_the_leaving_atom": 123}, {"atoms": "Si5–O8", "group": "OH", "length_ang": 1.659, "bond_order": 0.71, "charge": -0.9, "hydrogen_bonds_accepted": 1, "angle_from_the_leaving_atom": 117}, {"atoms": "Si5–O13", "group": "O(P)", "length_ang": 1.927, "bond_order": 0.4, "charge": -0.96, "hydrogen_bonds_accepted": 0, "angle_from_the_leaving_atom": 86}], "other_changing_bonds": [{"atoms": "O6–H32", "length_ang": 1.266, "bond_order": 0.37}, {"atoms": "O15–H32", "length_ang": 1.164, "bond_order": 0.47}]}, {"point": "intermediate 1", "what": "an adduct", "molecules": "AsSiH₉PO₁₀⁺ + 4 H₂O", "free_energy_at_25_C_kJ_per_mol": {"ωB97M-V": 37.5, "PBE0-D3(BJ)": 35.7, "r²SCAN-D4": 33.5, "LC-ωPBE-D3(BJ)": 38.8, "ωB97M-V in C-PCM": 36.7}, "energy_without_thermal_terms_by_ωB97M-V_kJ_per_mol": -59.4, "centre": "Si5", "centre's_charge": 1.88, "centre's_neighbours": [{"atoms": "Si5–O4", "group": "O(As), which leaves", "length_ang": 1.638, "bond_order": 0.71, "charge": -0.96, "hydrogen_bonds_accepted": 0}, {"atoms": "Si5–O6", "group": "OH₂", "length_ang": 1.878, "bond_order": 0.41, "charge": -0.7, "hydrogen_bonds_accepted": 0, "angle_from_the_leaving_atom": 89}, {"atoms": "Si5–O7", "group": "OH", "length_ang": 1.648, "bond_order": 0.75, "charge": -0.91, "hydrogen_bonds_accepted": 0, "angle_from_the_leaving_atom": 123}, {"atoms": "Si5–O8", "group": "OH", "length_ang": 1.668, "bond_order": 0.7, "charge": -0.88, "hydrogen_bonds_accepted": 1, "angle_from_the_leaving_atom": 117}, {"atoms": "Si5–O13", "group": "O(P)", "length_ang": 1.821, "bond_order": 0.47, "charge": -0.97, "hydrogen_bonds_accepted": 0, "angle_from_the_leaving_atom": 90}]}, {"point": "saddle 2", "what": "Between the two ends of its descents, Si5–O4 breaks, H20 moves from O6 to O15 and H23 moves from O16 to O4.", "unstable_mode_per_cm": "709i", "that_mode_mostly_changes": ["O4–H23", "O16–H23"], "free_energy_at_25_C_kJ_per_mol": {"ωB97M-V": 64.0, "PBE0-D3(BJ)": 56.2, "r²SCAN-D4": 53.0, "LC-ωPBE-D3(BJ)": 62.0, "ωB97M-V in C-PCM": 79.7}, "energy_without_thermal_terms_by_ωB97M-V_kJ_per_mol": -26.1, "centre": "Si5", "centre's_charge": 1.87, "centre's_neighbours": [{"atoms": "Si5–O4", "group": "O(As), which leaves", "length_ang": 1.835, "bond_order": 0.49, "charge": -0.84, "hydrogen_bonds_accepted": 1}, {"atoms": "Si5–O6", "group": "OH₂", "length_ang": 1.874, "bond_order": 0.41, "charge": -0.71, "hydrogen_bonds_accepted": 0, "angle_from_the_leaving_atom": 176}, {"atoms": "Si5–O7", "group": "OH", "length_ang": 1.649, "bond_order": 0.74, "charge": -0.9, "hydrogen_bonds_accepted": 0, "angle_from_the_leaving_atom": 91}, {"atoms": "Si5–O8", "group": "OH", "length_ang": 1.633, "bond_order": 0.78, "charge": -0.92, "hydrogen_bonds_accepted": 0, "angle_from_the_leaving_atom": 96}, {"atoms": "Si5–O12", "group": "O(P)", "length_ang": 1.688, "bond_order": 0.6, "charge": -0.97, "hydrogen_bonds_accepted": 0, "angle_from_the_leaving_atom": 92}], "other_changing_bonds": [{"atoms": "O4–H23", "length_ang": 1.227, "bond_order": 0.41}, {"atoms": "O6–H20", "length_ang": 1.045, "bond_order": 0.62}, {"atoms": "O15–H20", "length_ang": 1.484, "bond_order": 0.22}, {"atoms": "O16–H23", "length_ang": 1.202, "bond_order": 0.42}]}, {"point": "the products' complex", "molecules": "SiH₅PO₇ + AsH₃O₃ + H₃O⁺ + 3 H₂O", "free_energy_at_25_C_kJ_per_mol": {"ωB97M-V": 19.0, "PBE0-D3(BJ)": 6.0, "r²SCAN-D4": 8.3, "LC-ωPBE-D3(BJ)": 19.1, "ωB97M-V in C-PCM": 27.9}, "energy_without_thermal_terms_by_ωB97M-V_kJ_per_mol": -73.0, "centre": "Si5", "centre's_charge": 1.96, "centre's_neighbours": [{"atoms": "Si5–O4", "group": "OH(As), which leaves", "length_ang": 3.59, "bond_order": 0, "charge": -0.79, "hydrogen_bonds_accepted": 1}, {"atoms": "Si5–O6", "group": "OH", "length_ang": 1.631, "bond_order": 0.75, "charge": -0.88, "hydrogen_bonds_accepted": 1}, {"atoms": "Si5–O7", "group": "OH", "length_ang": 1.628, "bond_order": 0.75, "charge": -0.9, "hydrogen_bonds_accepted": 1}, {"atoms": "Si5–O8", "group": "OH", "length_ang": 1.617, "bond_order": 0.8, "charge": -0.93, "hydrogen_bonds_accepted": 0}, {"atoms": "Si5–O12", "group": "O(P)", "length_ang": 1.653, "bond_order": 0.65, "charge": -0.97, "hydrogen_bonds_accepted": 0}]}], "barrier": {"at_25_C_kJ_per_mol": {"ωB97M-V": 64.0, "PBE0-D3(BJ)": 56.2, "r²SCAN-D4": 53.0, "LC-ωPBE-D3(BJ)": 62.0, "ωB97M-V in C-PCM": 79.7}, "range_over_the_methods_kJ_per_mol": 26.7, "that_range_as_percent_of_ωB97M-V's_barrier": 42, "by_ωB97M-V_it_runs": "from the separate reactants to saddle 2", "its_parts_by_ωB97M-V_kJ_per_mol": {"energy_in_a_vacuum": -31.3, "the_continuum": 5.3, "zero_point_energy": 17.8, "thermal_enthalpy": -10.2, "minus_T_times_entropy": 82.5}, "the_same_rise_by_the_structures'_B3LYP-D4_kJ_per_mol": 44.2}, "rates": [{"celsius": 25, "barrier_by_ωB97M-V_kJ_per_mol": 64.0, "log10_of_the_rate_per_second_with_1_mol_per_L_of_etchant_with_its_parts_together": {"ωB97M-V": 1.6, "PBE0-D3(BJ)": 3.0, "r²SCAN-D4": 3.5, "LC-ωPBE-D3(BJ)": 1.9, "ωB97M-V in C-PCM": -1.2}}, {"celsius": 80, "barrier_by_ωB97M-V_kJ_per_mol": 78.2, "log10_of_the_rate_per_second_with_1_mol_per_L_of_etchant_with_its_parts_together": {"ωB97M-V": 1.3, "PBE0-D3(BJ)": 2.5, "r²SCAN-D4": 2.9, "LC-ωPBE-D3(BJ)": 1.6, "ωB97M-V in C-PCM": -1.0}}, {"celsius": 160, "barrier_by_ωB97M-V_kJ_per_mol": 98.7, "log10_of_the_rate_per_second_with_1_mol_per_L_of_etchant_with_its_parts_together": {"ωB97M-V": 1.1, "PBE0-D3(BJ)": 2.0, "r²SCAN-D4": 2.4, "LC-ωPBE-D3(BJ)": 1.3, "ωB97M-V in C-PCM": -0.8}}], "another_path": {"mechanism": "associative: the centre takes a new group, and the bond breaks afterwards", "points": ["the reactants' complex", "saddle 1", "intermediate 1", {"point": "saddle 3", "what": "Between the two ends of its descents, H23 moves from O16 to O4.", "unstable_mode_per_cm": "679i", "that_mode_mostly_changes": ["O4–H23", "O16–H23"], "free_energy_at_25_C_kJ_per_mol": {"ωB97M-V": 62.3, "PBE0-D3(BJ)": 54.7, "r²SCAN-D4": 51.2, "LC-ωPBE-D3(BJ)": 60.9, "ωB97M-V in C-PCM": 76.5}, "energy_without_thermal_terms_by_ωB97M-V_kJ_per_mol": -31.2, "note": "By ωB97M-V, with the thermal terms, it lies under a neighbouring minimum, and so is no barrier from that side.", "centre": "Si5", "centre's_charge": 1.87, "centre's_neighbours": [{"atoms": "Si5–O4", "group": "OH(As), which leaves", "length_ang": 1.805, "bond_order": 0.51, "charge": -0.83, "hydrogen_bonds_accepted": 0}, {"atoms": "Si5–O6", "group": "OH₂", "length_ang": 1.928, "bond_order": 0.38, "charge": -0.69, "hydrogen_bonds_accepted": 0, "angle_from_the_leaving_atom": 177}, {"atoms": "Si5–O7", "group": "OH", "length_ang": 1.648, "bond_order": 0.75, "charge": -0.9, "hydrogen_bonds_accepted": 0, "angle_from_the_leaving_atom": 89}, {"atoms": "Si5–O8", "group": "OH", "length_ang": 1.632, "bond_order": 0.78, "charge": -0.92, "hydrogen_bonds_accepted": 0, "angle_from_the_leaving_atom": 97}, {"atoms": "Si5–O12", "group": "O(P)", "length_ang": 1.68, "bond_order": 0.61, "charge": -0.97, "hydrogen_bonds_accepted": 0, "angle_from_the_leaving_atom": 94}], "other_changing_bonds": [{"atoms": "O4–H23", "length_ang": 1.209, "bond_order": 0.41}, {"atoms": "O16–H23", "length_ang": 1.214, "bond_order": 0.41}]}, {"point": "intermediate 2", "what": "an adduct", "molecules": "AsSiH₉PO₁₀⁺ + 4 H₂O", "free_energy_at_25_C_kJ_per_mol": {"ωB97M-V": 66.3, "PBE0-D3(BJ)": 61.0, "r²SCAN-D4": 59.5, "LC-ωPBE-D3(BJ)": 68.1, "ωB97M-V in C-PCM": 87.1}, "energy_without_thermal_terms_by_ωB97M-V_kJ_per_mol": -39.4, "centre": "Si5", "centre's_charge": 1.89, "centre's_neighbours": [{"atoms": "Si5–O4", "group": "OH(As), which leaves", "length_ang": 1.886, "bond_order": 0.44, "charge": -0.78, "hydrogen_bonds_accepted": 0}, {"atoms": "Si5–O6", "group": "OH₂", "length_ang": 1.86, "bond_order": 0.42, "charge": -0.69, "hydrogen_bonds_accepted": 0, "angle_from_the_leaving_atom": 177}, {"atoms": "Si5–O7", "group": "OH", "length_ang": 1.649, "bond_order": 0.73, "charge": -0.88, "hydrogen_bonds_accepted": 1, "angle_from_the_leaving_atom": 90}, {"atoms": "Si5–O8", "group": "OH", "length_ang": 1.626, "bond_order": 0.79, "charge": -0.92, "hydrogen_bonds_accepted": 0, "angle_from_the_leaving_atom": 94}, {"atoms": "Si5–O12", "group": "O(P)", "length_ang": 1.67, "bond_order": 0.63, "charge": -0.97, "hydrogen_bonds_accepted": 0, "angle_from_the_leaving_atom": 92}]}, {"point": "saddle 4", "what": "Between the two ends of its descents, Si5–O4 breaks and H20 moves from O6 to O15.", "unstable_mode_per_cm": "408i", "that_mode_mostly_changes": ["O15–H20", "O6–H20"], "free_energy_at_25_C_kJ_per_mol": {"ωB97M-V": 63.7, "PBE0-D3(BJ)": 57.0, "r²SCAN-D4": 54.5, "LC-ωPBE-D3(BJ)": 64.3, "ωB97M-V in C-PCM": 83.2}, "energy_without_thermal_terms_by_ωB97M-V_kJ_per_mol": -35.0, "note": "By ωB97M-V, with the thermal terms, it lies under a neighbouring minimum, and so is no barrier from that side.", "centre": "Si5", "centre's_charge": 1.89, "centre's_neighbours": [{"atoms": "Si5–O4", "group": "OH(As), which leaves", "length_ang": 1.968, "bond_order": 0.38, "charge": -0.77, "hydrogen_bonds_accepted": 0}, {"atoms": "Si5–O6", "group": "OH₂", "length_ang": 1.79, "bond_order": 0.49, "charge": -0.75, "hydrogen_bonds_accepted": 0, "angle_from_the_leaving_atom": 176}, {"atoms": "Si5–O7", "group": "OH", "length_ang": 1.651, "bond_order": 0.73, "charge": -0.88, "hydrogen_bonds_accepted": 1, "angle_from_the_leaving_atom": 88}, {"atoms": "Si5–O8", "group": "OH", "length_ang": 1.626, "bond_order": 0.8, "charge": -0.92, "hydrogen_bonds_accepted": 0, "angle_from_the_leaving_atom": 91}, {"atoms": "Si5–O12", "group": "O(P)", "length_ang": 1.674, "bond_order": 0.62, "charge": -0.97, "hydrogen_bonds_accepted": 0, "angle_from_the_leaving_atom": 89}], "other_changing_bonds": [{"atoms": "O6–H20", "length_ang": 1.158, "bond_order": 0.47}, {"atoms": "O15–H20", "length_ang": 1.271, "bond_order": 0.37}]}, "the products' complex"], "barrier_at_25_C_kJ_per_mol": {"ωB97M-V": 66.3, "PBE0-D3(BJ)": 61.0, "r²SCAN-D4": 59.5, "LC-ωPBE-D3(BJ)": 68.1, "ωB97M-V in C-PCM": 87.1}}, "net_reaction": {"about": "That bond's reaction with the neutral reagent, between separate molecules in the continuum with no explicit water, each at 1 mol/L but for water, which is pure. Against eight measured equilibria, ωB97M-V's net reactions are 28 kJ/mol (109%) too favourable for the four in which HF replaces a borate's OH, and 6 (47%) off on average for the rest.", "smiles": "O=P(O)(O)O + O[As](O)O[Si](O)(O)O >> O=P(O)(O)O[Si](O)(O)O + O[As](O)O", "free_energy_at_25_C_kJ_per_mol": {"ωB97M-V": 0.3, "PBE0-D3(BJ)": -0.9, "r²SCAN-D4": -1.2, "LC-ωPBE-D3(BJ)": -1.2, "CCSD(T)": -1.6, "ωB97M-V in C-PCM": -1.0}, "energy_without_thermal_terms_by_ωB97M-V_kJ_per_mol": 6.2}, "other_saddles_or_held_points": {"about": "These are the structures' own B3LYP-D4 energies, with no thermal terms, above the reactants' complex. None is on the paths above.", "list": [{"between": ["the reactants' complex", "an adduct"], "is_a_saddle": true, "energy_kJ_per_mol": 43.6, "changing_bonds_ang": ["Si–O 2.14"]}, {"between": ["intermediate 1", "an adduct"], "is_a_saddle": true, "energy_kJ_per_mol": 43.8, "changing_bonds_ang": ["O–H 1.26", "O–H 1.17"]}, {"between": ["the products' complex", "an adduct"], "is_a_saddle": true, "energy_kJ_per_mol": 51.7, "changing_bonds_ang": ["O–Si 2.18"]}, {"between": ["intermediate 1", "an adduct"], "is_a_saddle": true, "energy_kJ_per_mol": 66.9, "changing_bonds_ang": ["O–H 1.49", "O–H 1.25", "O–H 1.18", "O–H 1.05"]}]}, "starts_in_the_search": 9973, "doubts": ["Some of these results are doubtful; see the notes after them."], "series": ["Si(OH)₃ bound to a glass's dopant through O, in which what changes is the group that leaves", "Si(OH)₃–OAs(OH)₂ with each etchant"], "structures_ang": {"the separate cluster": ["O 0.049 -1.047 -2.097", "As 0.842 -1.771 -0.640", "O -0.822 -2.113 0.030", "O 1.119 -0.210 0.265", "Si 0.146 1.075 0.567", "O 0.611 1.853 1.927", "O 0.305 2.257 -0.554", "O -1.400 0.542 0.675", "H 0.718 -0.869 -2.780", "H -0.749 -2.707 0.797", "H 0.531 1.386 2.773", "H 0.147 2.025 -1.481", "H -1.497 -0.423 0.518"], "the reactants' complex": ["O -0.839 -0.040 2.412", "As 0.435 -1.379 2.756", "O 1.888 -0.461 2.301", "O 0.090 -2.197 1.188", "Si 0.613 -2.434 -0.330", "O 2.082 -3.148 -0.390", "O 0.730 -1.055 -1.193", "O -0.564 -3.372 -0.990", "O 1.634 3.643 0.434", "P 0.813 2.336 0.247", "O -0.098 2.614 -1.003", "O -0.075 2.312 1.537", "O 1.621 1.082 0.094", "O -2.620 -0.353 0.498", "O -3.077 -2.793 -0.017", "O -1.449 0.457 -1.678", "O 3.115 4.493 -1.488", "H -1.331 0.141 3.234", "H 1.798 0.123 1.500", "H 2.228 -3.967 0.108", "H 1.129 -0.251 -0.754", "H -0.463 -3.721 -1.889", "H 2.211 3.953 -0.351", "H -0.648 1.831 -1.318", "H -0.340 1.396 1.868", "H -2.820 -1.361 0.339", "H -2.212 0.003 -0.361", "H -1.926 -0.272 1.227", "H -3.244 -3.337 0.769", "H -2.226 -3.122 -0.391", "H -0.710 -0.202 -1.720", "H -1.934 0.405 -2.517", "H 2.590 4.902 -2.195", "H 3.603 3.775 -1.923"], "saddle 1": ["O 0.670 -2.300 -2.392", "As 2.030 -1.680 -1.307", "O 2.298 -0.109 -2.173", "O 0.796 -1.055 -0.181", "Si 0.554 -0.683 1.409", "O 2.248 -0.158 1.594", "O 0.712 -1.794 2.623", "O -0.037 0.829 1.754", "O -1.523 -2.620 -1.067", "P -1.988 -1.435 -0.175", "O -3.466 -1.775 0.234", "O -2.064 -0.127 -0.998", "O -1.250 -1.304 1.139", "O 0.723 2.726 -0.026", "O 3.036 1.442 -0.053", "O -0.158 1.186 -2.077", "O -2.684 1.415 2.020", "H 0.968 -3.063 -2.917", "H 1.432 0.359 -2.292", "H 2.527 0.087 2.490", "H -0.086 -2.309 2.812", "H -1.015 0.940 1.845", "H -0.656 -2.510 -1.597", "H -4.087 -1.918 -0.503", "H -1.247 0.339 -1.424", "H 0.109 1.871 -1.409", "H 0.504 3.645 0.186", "H 0.384 2.162 0.717", "H 2.290 2.109 -0.076", "H 2.942 0.942 -0.910", "H -0.504 1.674 -2.841", "H 2.699 0.683 0.763", "H -2.875 1.772 2.901", "H -3.283 0.657 1.930"], "intermediate 1": ["O 0.517 -2.513 -2.149", "As 1.986 -1.889 -1.214", "O 2.383 -0.519 -2.314", "O 0.888 -0.945 -0.163", "Si 0.606 -0.480 1.381", "O 2.442 -0.141 1.584", "O 0.734 -1.499 2.669", "O 0.313 1.141 1.646", "O -1.676 -2.375 -0.814", "P -2.008 -1.047 -0.085", "O -3.489 -1.215 0.320", "O -1.928 0.160 -1.053", "O -1.170 -0.827 1.177", "O -4.389 0.358 2.112", "O 3.470 1.227 -0.317", "O 0.116 1.101 -2.269", "O 1.186 2.751 -0.417", "H 0.707 -3.386 -2.535", "H 1.589 0.060 -2.441", "H 2.749 0.181 2.447", "H -0.091 -1.935 2.930", "H -0.628 1.364 1.717", "H -0.803 -2.435 -1.345", "H -3.858 -0.582 1.045", "H -1.062 0.470 -1.521", "H 0.479 1.807 -1.669", "H -4.404 -0.063 2.987", "H -5.307 0.627 1.945", "H 2.801 1.945 -0.403", "H 3.293 0.657 -1.096", "H -0.186 1.558 -3.069", "H 2.896 0.423 0.844", "H 0.842 2.323 0.402", "H 1.002 3.699 -0.335"], "saddle 2": ["O -0.843 -2.673 -2.168", "As -0.146 -3.655 -0.792", "O 1.445 -3.857 -1.650", "O 0.314 -2.149 0.152", "Si 1.336 -0.657 -0.162", "O 2.350 0.906 -0.362", "O 1.649 -0.483 1.448", "O 2.326 -1.353 -1.257", "O -2.265 -0.610 -1.490", "P -1.501 0.448 -0.631", "O -1.826 1.784 -1.365", "O 0.026 0.190 -0.808", "O -1.908 0.438 0.810", "O -0.416 1.843 2.681", "O 1.369 2.870 0.890", "O -1.251 -1.823 1.976", "O -0.738 4.013 -0.565", "H -1.321 -3.252 -2.788", "H 1.961 -4.572 -1.235", "H 1.962 1.740 0.132", "H 1.338 -1.179 2.042", "H 2.157 -2.298 -1.479", "H -0.467 -2.051 1.093", "H -1.422 2.640 -1.003", "H 0.729 3.347 0.316", "H -0.966 1.329 2.046", "H -0.019 1.176 3.261", "H 2.533 1.167 -1.280", "H -1.739 -1.435 -1.758", "H 0.796 2.491 1.606", "H -1.947 -2.502 1.971", "H -1.672 -0.965 1.665", "H -0.552 4.586 -1.327", "H -1.293 4.546 0.028"], "the products' complex": ["O -1.234 -2.486 -2.484", "As -0.873 -4.037 -1.585", "O 0.943 -3.826 -1.611", "O -1.067 -3.147 -0.015", "Si 1.264 -0.453 -0.459", "O 2.270 0.717 0.069", "O 0.755 -1.372 0.784", "O 1.963 -1.328 -1.626", "O -2.331 -0.257 -1.818", "P -1.537 0.737 -0.919", "O -1.750 2.107 -1.624", "O -0.009 0.392 -1.088", "O -1.957 0.708 0.512", "O -0.637 1.670 2.465", "O 1.180 2.993 1.173", "O 0.592 -0.391 3.328", "O -0.680 4.128 -0.496", "H -1.337 -2.657 -3.437", "H 1.356 -4.533 -2.138", "H 1.696 2.259 0.762", "H 0.086 -2.081 0.570", "H 1.648 -2.266 -1.720", "H 0.059 -0.963 3.902", "H -1.325 2.931 -1.167", "H 0.088 2.240 2.035", "H -0.162 0.855 2.883", "H -1.196 1.303 1.684", "H 3.186 0.504 0.309", "H -1.903 -1.154 -2.032", "H 1.815 3.536 1.666", "H 0.670 -0.871 2.467", "H -1.372 -3.757 0.679", "H 0.051 3.791 0.078", "H -0.255 4.707 -1.147"], "saddle 3": ["O -0.514 -2.709 -2.426", "As 0.077 -3.698 -1.008", "O 1.771 -3.771 -1.666", "O 0.329 -2.191 0.011", "Si 1.248 -0.646 -0.144", "O 2.153 1.051 -0.292", "O 1.359 -0.592 1.500", "O 2.421 -1.218 -1.125", "O -2.159 -0.790 -1.811", "P -1.591 0.287 -0.832", "O -1.960 1.627 -1.524", "O -0.030 0.177 -0.858", "O -2.128 0.155 0.561", "O -0.864 1.613 2.546", "O 0.900 2.907 1.012", "O -1.376 -2.091 1.722", "O -1.155 3.818 -0.527", "H -0.867 -3.288 -3.125", "H 2.273 -4.474 -1.215", "H 3.106 1.056 -0.105", "H 1.731 0.206 1.901", "H 2.365 -2.171 -1.364", "H -0.471 -2.192 0.918", "H -1.633 2.513 -1.097", "H 0.288 2.452 1.662", "H -1.367 1.104 1.866", "H -1.510 2.219 2.938", "H 1.726 1.824 0.214", "H -1.542 -1.553 -2.059", "H 1.446 3.518 1.529", "H -1.806 -1.235 1.426", "H -1.013 -1.932 2.609", "H -0.343 3.609 -0.001", "H -0.865 4.417 -1.234"], "intermediate 2": ["O -0.343 -2.162 -2.862", "As -0.360 -3.453 -1.582", "O 1.408 -3.785 -1.776", "O -0.117 -2.167 -0.233", "Si 1.120 -0.795 0.148", "O 2.315 0.551 0.613", "O 0.778 -0.922 1.756", "O 2.340 -1.534 -0.632", "O -1.729 -0.022 -2.276", "P -1.194 0.847 -1.090", "O -0.992 2.250 -1.729", "O 0.236 0.317 -0.731", "O -2.107 0.835 0.091", "O -0.912 1.304 2.556", "O -2.340 -1.776 0.948", "O 1.208 2.631 1.636", "O -0.031 4.114 -0.293", "H -0.632 -2.530 -3.717", "H 1.646 -4.616 -1.324", "H 1.923 1.406 1.027", "H 0.244 -1.677 2.045", "H 2.157 -2.391 -1.081", "H 1.719 3.073 2.331", "H -0.639 3.007 -1.120", "H -2.293 -1.860 1.913", "H -0.403 0.471 2.561", "H -1.433 1.232 1.723", "H 2.933 0.819 -0.088", "H -1.202 -0.847 -2.519", "H -2.429 -0.809 0.766", "H 0.401 2.234 2.080", "H -1.018 -2.069 0.278", "H -0.712 4.658 0.134", "H 0.453 3.666 0.446"], "saddle 4": ["O -0.438 -2.381 -2.625", "As -0.515 -3.570 -1.246", "O 1.245 -3.973 -1.398", "O -0.233 -2.219 0.008", "Si 1.117 -0.829 0.351", "O 2.286 0.462 0.763", "O 0.652 -0.870 1.934", "O 2.283 -1.735 -0.330", "O -1.689 -0.133 -2.218", "P -1.098 0.787 -1.101", "O -0.784 2.114 -1.867", "O 0.281 0.190 -0.682", "O -2.024 0.960 0.055", "O -0.895 1.511 2.536", "O 1.362 2.561 1.560", "O -2.497 -1.572 1.074", "O 0.393 4.046 -0.539", "H -0.727 -2.807 -3.452", "H 1.446 -4.802 -0.927", "H 1.868 1.479 1.125", "H 0.067 -1.585 2.220", "H 2.041 -2.603 -0.727", "H -2.498 -1.598 2.044", "H -0.367 2.863 -1.336", "H 1.089 3.126 0.795", "H -0.450 0.646 2.623", "H -1.389 1.412 1.690", "H 2.969 0.632 0.095", "H -1.208 -1.005 -2.396", "H 0.501 2.286 1.994", "H -2.495 -0.616 0.834", "H -1.132 -2.020 0.463", "H 1.046 4.505 -1.094", "H -0.209 4.740 -0.224"]}, "notes_on_the_results": {"doubts": ["For the reactants' complex: a further imaginary mode of 106i cm⁻¹ remained, though it was pushed along that mode and relaxed again."]}, "run_times": ["search by a learned potential (OrbMol-v2) plus a model of solvation (34 atoms): 1,077 s on 32 vCPUs (AMD EPYC).", "convergence of saddles, with the descents to their ends, by B3LYP-D4 in C-PCM water, in PySCF, 9 runs (34 atoms): 827 to 2,240 s each on 16 vCPUs (AMD EPYC, Intel Xeon).", "relaxation of the lowest candidates by B3LYP-D4 in C-PCM water, in PySCF, 6 runs (34 atoms): 643 to 1,198 s each on 16 vCPUs (AMD EPYC, Intel Xeon).", "vibrations by B3LYP-D4 in C-PCM water, in PySCF, 18 runs (34 atoms): 890 to 2,018 s each on 32 vCPUs (AMD EPYC, Intel Xeon).", "def2-TZVPD single points in PySCF, in four functionals in SMD water, and in ωB97M-V also in C-PCM and a vacuum, 13 runs (34 atoms): 783 to 1,551 s each on 16 vCPUs (AMD EPYC, Intel Xeon).", "search by a learned potential (OrbMol-v2) plus a model of solvation, 4 runs (13 to 21 atoms): 99 to 1,065 s each on 16 vCPUs (AMD EPYC, Intel Xeon).", "relaxation of the lowest candidates by B3LYP-D4 in C-PCM water, in PySCF, 3 runs (7 to 13 atoms): 66 to 350 s each on 4 vCPUs (AMD EPYC).", "vibrations by B3LYP-D4 in C-PCM water, in PySCF, 4 runs (13 to 21 atoms): 196 to 357 s each on 16 vCPUs (AMD EPYC, Intel Xeon).", "relaxation of the lowest candidates by B3LYP-D4 in C-PCM water, in PySCF, 3 runs (14 to 21 atoms): 169 to 338 s each on 8 vCPUs (AMD EPYC, Intel Xeon).", "def2-TZVPD single points in PySCF, in four functionals in SMD water, and in ωB97M-V also in C-PCM and a vacuum, 6 runs (7 to 21 atoms): 75 to 501 s each on 4 vCPUs (AMD EPYC, Intel Xeon).", "search by a learned potential (OrbMol-v2) plus a model of solvation, 2 runs (7 to 8 atoms): 149 to 161 s each on 4 vCPUs (AMD EPYC).", "vibrations by B3LYP-D4 in C-PCM water, in PySCF, 2 runs (7 to 8 atoms): 56 to 79 s each on 4 vCPUs (AMD EPYC)."]}